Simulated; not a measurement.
{"formula": "URuSb", "space_group": "P-62m", "property": "magnetic ground state among collinear orders", "method": {"name": "r²SCAN", "program": "dft", "known_error": "On compounds of Ce, Yb and the actinides in our tests, it told rightly whether a magnet has a net moment or is an antiferromagnet in 29 of 41, and gave moments to 30 of 43 that have no magnetic order."}, "notes": ["The moments are spins alone, and a site's is that within a sphere whose radius is about 0.4 of its atom's shortest bond.", "A label such as Ru1 counts that element's sites, in the structure's order.", "The values with spin–orbit coupling rest on a further run, with no atom moved and the spins started along c. All the others leave it out.", "The polarisation is averaged over about 0.1 eV.", "A partly filled 5f shell has several states in r²SCAN, and a calculation can end in one that is up to 0.1 eV per atom above the lowest, with another gap and another ranking of the magnetic orders. In our tests, r²SCAN's volumes for metals with moments on uranium ran from 4% too small to 7% too large.", "The moments on uranium are the spins alone, without the orbital moment, which opposes the spin and is usually as large or larger. The real moments on uranium, and their order, may be quite different, and in many such metals they vanish.", "DFT can miss strong correlation in the 5f bands of uranium, so the real states at the Fermi level may be quite different.", "r²SCAN can give a metal moments that are too large, or that the real one lacks, and can choose the wrong order."], "caution": "Some of these results are doubtful; see the notes after them.", "values": {"magnetic_order": "ferromagnetic", "kind_of_order_is_decided_in_this_method": false, "net_moment_μB_per_formula_unit": 2.25, "magnetisation_T": 0.41, "site_moments_μB": {"U": 2.19, "Ru1": -0.05, "Ru2": -0.4}, "spin_polarisation_at_fermi_level_percent": 70, "with_spin_orbit": {"sizes_of_spin_moments_μB": {"U": 2.02, "Ru": {"from": 0.04, "to": 0.36}}, "net_spin_moment_μB_per_formula_unit": 2.1}, "without_it_on_the_same_k_points": {"sizes_of_spin_moments_μB": {"U": 2.18, "Ru": {"from": 0.05, "to": 0.4}}, "net_spin_moment_μB_per_formula_unit": 2.23}, "list_of_orders": [{"order": "parallel spins", "energy_meV_per_magnetic_atom": 0}, {"order": "spins opposed in 2/3 of the U–U pairs at 3.89 Å, all at 3.99 Å and none at 5.25 Å", "energy_meV_per_magnetic_atom": 5.0}, {"order": "spins opposed in 1/3 of the U–U pairs at 3.89 Å, none at 3.99 Å and 2/3 at 5.25 Å", "energy_meV_per_magnetic_atom": 7.6}, {"order": "spins opposed in 2/3 of the U–U pairs at 3.89 Å, all at 3.99 Å and 2/3 at 5.25 Å", "energy_meV_per_magnetic_atom": 8.0}]}, "structure": {"cell": {"a": 7.413, "c": 3.994}, "sites": [["U", "3f", 0.409, 0, 0], ["Ru", "1a", 0, 0, 0], ["Ru", "2d", "1/3", "2/3", 0.5], ["Sb", "3g", 0.7419, 0, 0.5]], "relaxed_in": "r²SCAN", "starting_structure": "a calculated one from the Materials Project"}, "ground_state": {"method": "r²SCAN", "program": "dft", "energy_above_hull_meV_per_atom": 30}, "notes_on_the_results": {"notes": ["By their coarse meshes of k-points, the list's energies can be several meV off.", "The magnetic order is undecided, since the lowest states are too close to rank with confidence. One of them has opposed spins and no net moment, and the values are for another. The opposed moments on Ru are too small to count in the order's name, and over 0.5 μB they would make it ferrimagnetic.", "This is the lowest state found from 11 collinear starts. The list's distances and energies, per U, are from rougher runs with fewer k-points, on the structure relaxed from parallel spins. With the two compared states relaxed and with the full k-points, the best other state (spins opposed in 2/3 of the pairs at 3.89 Å, none at 3.99 Å and none at 5.25 Å) lies 3.9 meV per U higher. The list leaves out further states, from +14.0 up."]}}